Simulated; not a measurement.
{"formula": "MgHgSe2", "space_group": "P-4m2", "property": "point defect", "of": {"defect": "N on Se's site"}, "method": {"name": "r²SCAN+rVV10 supercell at one k-point, searched from several starting structures in PBEsol, corrected for its size, and set against HSE06's band edges", "program": "VASP 6.6.1, with our DFT code for the band edges and the permittivity, and pydefect 0.10.1 for the correction", "known_error": "Twenty-four acceptors' levels were 0.26 eV from measured ones on average, and mostly too deep; formation energies were 0.5 eV off for Schottky and Frenkel pairs, nearly all in halides, and a like calculation of neutral oxygen vacancies was 0.8 eV off."}, "notes": ["Charges from +3 to −1 were calculated, in a supercell of 48 atoms whose images lie 11.3 Å apart. There, at one mean-value k-point, away from Γ, VASP relaxed 15 defect structures with PBEsol, and then, with r²SCAN+rVV10, the best at each charge that the defect held. A relaxation stops, often at its first step in the second functional, once it is predicted to gain under 4 meV more in the first or 8 meV in the second, and that gain is counted. One that runs out of steps may have up to 50 meV left. The size correction (after Kumagai and Oba) uses a static permittivity of 10.6 to 14.7 by axis.", "Only the nearest neighbours are listed, so longer bonds may be left out.", "The remaining notes are on the crystal's structure and ground state.", "Without spin–orbit coupling, a narrow gap in r²SCAN+rVV10 of a compound of Sb, Te, Hg or Tl can be too wide as well as too narrow."], "caution": "Some of these results are doubtful; see the notes after them.", "values": {"stable_charges": null, "transition_levels": null, "formation_energy_with_fermi_level_at_valence_band_top_eV": null, "formation_energy_with_fermi_level_in_mid_gap_eV": null}, "structure": {"cell": {"a": 4.298, "c": 5.941}, "sites": [["Mg", "1a", 0, 0, 0], ["Hg", "1c", 0.5, 0.5, 0.5], ["Se", "2g", 0, 0.5, 0.2355]], "relaxed_in": "r²SCAN+rVV10", "starting_structure": "a guess, made by putting other elements into a structure that a learned potential had relaxed, and scaling its cell"}, "ground_state": {"method": "r²SCAN+rVV10", "program": "our DFT code", "energy_above_hull_meV_per_atom": 37, "magnetic_order": "none"}, "notes_on_the_results": {"notes": ["The band edges are HSE06's, by our DFT code, 1.5 eV apart. Aligned by the mean electrostatic potential, HSE06's valence-band top lies 0.28 eV below r²SCAN+rVV10's, and its conduction-band bottom 0.21 eV above r²SCAN+rVV10's, whose gap is 1.02 eV with the supercell's settings. These values leave out spin–orbit coupling, which narrows the ground state's gap by 0.10 eV. Unless it is said below, a deep level stays put while those edges move, so its depth changes by that edge's shift.", "The defect's levels aren't settled, since at a charge of +3 the whole cell rearranged. Started from the same rearrangement, the perfect supercell gains nothing that matters in PBEsol, so the rearrangement is the defect's own, and reaches too far for this cell.", "The study goes on without counting those runs of the defect, so none of the numbers below is settled. That leaves no calculated state at a charge of +3, though one there may be stable. It may lie far lower, so any formation energy below may be far too high, and any charge beyond those that were calculated is a guess. As the Fermi level rises through the gap, the defect's charge goes from +1 to −1. (+1/−1) lies 0.30 eV above the valence-band top and 1.21 eV below the conduction-band bottom. It takes more than one electron at once (negative U), and there the charge 0 lies 0.18 eV higher with its hole self-trapped (and its self-interaction taken out). A missing state could only deepen the acceptor level.", "At a charge of −1, it has 2 Mg at 2.03 Å and 2 Hg at 2.20 Å, where Se had 2 Mg at 2.56 Å and 2 Hg at 2.66 Å. At a charge of +1, it has 1 Se at 1.95 Å, 2 Mg at 2.06 Å and 1 Hg at 2.26 Å, where Se had 2 Mg at 2.56 Å and 2 Hg at 2.66 Å (of which 1 Hg is now 4.59 Å away), and lies 1.3 Å off the site, and one Se atom has moved 1.0 Å towards the defect's site.", "Formation energy, not settled: 3.43 eV with the Fermi level in mid-gap (3.58 eV at the valence-band top and 2.67 eV at the conduction-band bottom), under the conditions of growth that favour the defect most, with chemical potentials, counted from the elements at 0 K, of −1.03 eV for N and −0.51 eV for Se, in equilibrium with elemental Hg, N₂ gas at 1000 K and 1 bar and solid HgSe from the Materials Project. These energies put the crystal 37 meV per atom above its competing phases of other formulas, so it is taken as level with them, which narrows the chemical potentials' range or fixes them.", "At a charge of +3 at least one starting structure didn't settle, or rearranged the whole cell, and is left out.", "These further numbers aren't settled. A state at a charge of +3 isn't counted, since the whole cell rearranged. If it is counted, then by r²SCAN+rVV10's own states, at +3, +2, +1, 0 and −1, without the trapped one, (+3/−1) lies 0.33 eV above the valence-band top. The distortion that traps the hole costs 0.55 eV, so that its light would peak at 0.83 eV.", "Another form of this crystal is 2 meV per atom lower, so this one may be unstable to a distortion that this supercell can't hold."]}, "run_times": {"this_property": ["Our DFT code, r²SCAN single point, 2 runs (4 atoms): 6 s (96 k-points) and 11 s (360 k-points) on 4 vCPUs (AMD EPYC).", "Our DFT code, r²SCAN single point with band energies, 2 runs (4 atoms, 96 k-points): 6 s (bands at 3 k-points) and 12 s (bands at 78 k-points) on 4 vCPUs (AMD EPYC).", "Our DFT code, HSE06 single point with band energies (4 atoms, 245 k-points, bands at 3 k-points): 43 s on 16 vCPUs (AMD EPYC).", "Our DFT code, r²SCAN single point with band energies (4 atoms, 245 k-points, bands at 4 k-points): 6 s on 4 vCPUs (AMD EPYC).", "Our DFT code, r²SCAN DFPT Γ-point phonons, permittivity and Born charges with their ground state (4 atoms, 192 k-points, 800-point k-mesh for the density and further k-points of its own for the field's response): 79 s on 4 vCPUs (AMD EPYC).", "Our DFT code, r²SCAN DFPT Γ-point phonons with their ground state (4 atoms, 768 k-points): 23 s on 16 vCPUs (AMD EPYC).", "pydefect, finite-size charge corrections, 22 runs: 2 to 3 s each on 4 vCPUs (AMD EPYC), summing to 59 s.", "Its runs, timed or not, include those on the perfect crystal, and any on an element, but not those behind its hull of competing phases."]}}